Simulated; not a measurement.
{"formula": "KBiF6", "space_group": "P4_2/mcm", "property": "orbital make-up of the electronic states", "method": {"name": "r²SCAN, with Löwdin's projections of the states", "program": "our DFT code", "known_error": "In our tests on 61 crystals, our DFT code and VASP agreed within 0.05 eV on a centre and 1 point on a share nine times in ten, but another choice of orbitals often changes a share by 10 to 60% of itself, and typically moves a centre by 0.1 eV, or by 0.3 for an early metal's d and 0.7 for a metal's p."}, "notes": ["Our DFT code projects the states on free atoms' orbitals, made orthogonal by Löwdin's method, and our own script averages over energy, so counts and shares are approximate.", "A shell's centre is the mean energy of the middle 80% of its filled states, over all its element's atoms, and its marks are the means around their 10% and 90% points. Its count includes its share of the bonds, so a formally empty shell has one too.", "What a shell has below the lowest energy that is counted, as in the 2s bands of N, O and F, is left out, so its count can be short.", "Energies are from the valence-band top, and states are counted down to −12 eV, or −17 for K 3p and Bi 6s. A shell may have gaps between its marks, so its centre is a mean and needn't be a level. Weight in a distant band can pull a mark far out, and the centre too.", "The shares of the highest filled and the lowest empty state are means over any states that are degenerate with them. Those within 0.3 eV can differ, since a flatter band nearby can outweigh that state.", "The rest of the states lies in shells that aren't named, such as most elements' outer s, or in no orbital, as between the atoms. Most metals' empty p shells aren't projected on, so their neighbours' counts and shares take in part of that weight.", "These states are calculated without spin–orbit coupling, which would split Bi 6p.", "The remaining notes are on the crystal's structure and ground state.", "The gap of a halide in r²SCAN is typically 25 to 35% too narrow, by our tests."], "caution": "The crystal's structure or ground state is in some doubt; see the notes after the results.", "structure": {"cell": {"a": 5.398, "c": 9.637}, "sites": [["K", "2b", 0, 0, 0.25], ["Bi", "2c", 0.5, 0.5, 0], ["F", "4i", 0.2363, 0.2363, 0], ["F", "8o", 0.3119, 0.3119, 0.3556]], "relaxed_in": "r²SCAN", "starting_structure": "a calculated one from the Materials Project"}, "values": {"filled_shells": {"K 3p": {"electrons_per_atom": 6.0, "centre_eV": -8.43, "lower_mark_eV": -8.5, "upper_mark_eV": -8.3}, "Bi 6s": {"electrons_per_atom": 0.9, "centre_eV": -7.26, "lower_mark_eV": -7.7, "upper_mark_eV": -7.2}, "Bi 6p": {"electrons_per_atom": 0.8, "centre_eV": -2.91, "lower_mark_eV": -3.0, "upper_mark_eV": -2.0}, "F 2p": {"electrons_per_atom": 5.6, "centre_eV": -0.97, "lower_mark_eV": -3.0, "upper_mark_eV": -0.2}}, "shares_within_0.3_eV_of_the_valence_band_top_percent": {"F 2p": 100}, "shares_within_0.3_eV_of_the_conduction_band_bottom_percent": {"F 2p": 51, "Bi 6s": 36, "the rest": 13}, "shares_of_the_highest_filled_state_percent": {"F 2p": 100}, "shares_of_the_lowest_empty_state_percent": {"F 2p": 47, "Bi 6s": 32, "the rest": 20}}, "ground_state": {"method": "r²SCAN", "program": "our DFT code", "energy_above_hull_meV_per_atom": 5, "magnetic_order": "none"}, "notes_on_the_results": {"notes": ["The highest energy at which K 3p holds most of the states is −8.38 eV, and the next band begins 1.00 eV above that.", "The remaining notes are on the crystal's structure and ground state.", "The crystal's relaxation began in space group P-4c2 with 16 atoms in the primitive cell, and ended within 0.03 Å of the higher symmetry of space group P4_2/mcm.", "The crystal lies 5 meV per atom above another structure of this formula, one built by analogy with a form of RbBiF₆, in space group R-3."]}, "run_times": {"this_property": ["Our DFT code, r²SCAN single point with density of states (16 atoms, 75 k-points, 726-point k-mesh for the density of states): 16 s on 16 vCPUs (AMD EPYC)."]}}